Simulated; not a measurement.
{"formula": "Y3BiTe", "space_group": "Pnma", "property": "electric field gradients and quadrupole couplings", "method": {"name": "r²SCAN+rVV10", "program": "dft", "known_error": "In our tests on 74 crystals, none a known magnet or with a U, 83 quadrupole couplings lay typically 10% from the measured ones, but small ones can be far off, and in four salts with nearly degenerate d orbitals Fe's Mössbauer splittings were mostly 1.6 to 3 times too large."}, "notes": ["The gradients are for atoms at rest. Vzz is the tensor's principal value of largest size. A coupling is the size of eQVzz/h, for the isotope's tabulated quadrupole moment Q (Stone, IAEA, INDC(NDS)-0833, 2021, and for Bi arXiv:2503.19488). A site's number counts its element's sites in the structure's order. The gradients are calculated with harder PAW data than usual, which can change the gradients at elements other than Bi by about a tenth.", "Spin–orbit coupling is left out, which can move the gradients at and beside Bi and Te. In our tests it moved some heavy elements' by next to nothing, and Bi's in Bi₂Se₃ by over half.", "The gradients are those of the magnetic state, whose order, uneven filling of the orbitals or slight distortion can give a site a gradient or an asymmetry that the structure's symmetry forbids. Where it makes a site's atoms differ, the largest is given. An NQR line leaves out the hyperfine field of that order, which would split it.", "The remaining notes are on the crystal's structure and ground state.", "r²SCAN+rVV10 can give a metal moments that are too large, or that the real one lacks, and can choose the wrong order."], "caution": "Some of these results are doubtful; see the notes after them.", "values": {"sites": {"Y1": {"Vzz_1e21_V_per_m2": -4.0, "asymmetry": 0.69}, "Y2": {"Vzz_1e21_V_per_m2": -2.48, "asymmetry": 0.89}, "Y3": {"Vzz_1e21_V_per_m2": -3.05, "asymmetry": 0.03}, "Bi": {"Vzz_1e21_V_per_m2": 23.2, "asymmetry": 0.31, "Vzz_axis": "at 81° to its shortest bond (to Y)", "isotope": "209Bi", "quadrupole_coupling_size_MHz": 237, "highest_NQR_line_MHz": 39.2}, "Te": {"Vzz_1e21_V_per_m2": 6.58, "asymmetry": 0.42}}}, "structure": {"cell": {"a": 8.213, "b": 4.367, "c": 16.493}, "sites": [["Y", "4c", 0.0054, 0.25, 0.1004], ["Y", "4c", 0.1417, 0.25, 0.567], ["Y", "4c", 0.3424, 0.25, 0.7709], ["Bi", "4c", 0.3848, 0.25, 0.2049], ["Te", "4c", 0.2532, 0.25, 0.9491]], "relaxed_in": "r²SCAN+rVV10", "starting_structure": "a calculated one from the Alexandria database"}, "ground_state": {"method": "r²SCAN+rVV10", "program": "dft", "energy_above_hull_meV_per_atom": 36, "magnetic_order": "ferromagnetic", "kind_of_order_is_decided_in_this_method": false}, "notes_on_the_results": {"notes": ["By Löwdin's projections, Bi's p orbital along the axis of Vzz holds 1.26 electrons, and the two across it 1.32 each on average. These counts move charge from anions to cations, so they compare only between sites with like neighbours, and to about 0.03 electron. In our tests an imbalance of under 0.2 electron followed the gradient poorly.", "At Y1, Y2, Y3 and Te, a coarser mesh of k-points may change the gradient by up to a quarter, or by 0.04 × 10²¹ V/m² where it is small.", "Where the asymmetry is near 1, Vzz's sign and axis say little.", "The remaining notes are on the crystal's structure and ground state.", "The magnetic order is undecided, since a rougher run with opposed spins, which are slight within the atomic spheres, ended near or below parallel spins and wasn't followed up.", "The moments vanish in a run with spin–orbit coupling, so the magnetic order that is given may exist only without it."]}, "run_times": {"this_property": ["r²SCAN+rVV10 single point with electric field gradients, 2 runs (20 atoms, spin-polarised, 800 eV cutoff): 7.8 min (144 k-points) and 9.5 min (324 k-points) on 16 vCPUs.", "r²SCAN+rVV10 single point (20 atoms, 144 k-points, spin-polarised): 3.9 min on 16 vCPUs (Intel Xeon).", "Together these used 5.6 vCPU-hours."]}}